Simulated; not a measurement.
{"formula": "Ba5Ru2O9Cl2", "space_group": "P6_3/mmc", "property": "relaxed structure and formation energy", "method": {"name": "r²SCAN", "program": "dft", "known_error": "On oxides and halides in our tests, it missed measured formation enthalpies by 0.07 eV per atom and volumes by 1% on average. Its competing phases and elements may have used one too. Put on one zero, their energies agreed within 0.13 meV per atom in nine of ten, but about one magnetic run in fifty ended in another state."}, "notes": ["The hull is built from a list of measured and predicted phases of these elements, in the same method. Most of those were relaxed by a learned potential and then loosely by DFT, which in a few left the potential's cell as it was.", "In our tests the cohesive energies of 22 transition metals missed by 0.4 eV per atom on average, and a compound carries its elements' errors in proportion.", "A label such as Ba1 counts that element's sites, in the structure's order.", "The formation energy is relative to bcc Ba, hcp Ru, O₂ molecules and Cl₂ molecules.", "A non-collinear magnetic order, of which none was calculated, may be lower.", "Its gap is called direct or indirect in the zone of the magnetic cell, which is twice as large as the crystal's primitive cell and folds its bands.", "The calculation leaves out spin–orbit coupling, which is strong on Ru, and can change or remove the moments, and with them the order and any gap.", "r²SCAN can choose the wrong magnetic order, or give one to a crystal that really has none."], "caution": "Some of these results are doubtful; see the notes after them.", "values": {"formation_energy_eV_per_atom": -2.412, "energy_above_hull_meV_per_atom": 0, "cohesive_energy_eV_per_atom": 5.24, "band_gap_eV": 1.51, "gap_is_direct": false, "least_direct_gap_eV": 1.55, "density_g_per_cm3": 4.96, "volume_Å3_per_atom": 20.53, "magnetic_order": "antiferromagnetic", "kind_of_order_is_decided_in_this_method": true, "net_moment_μB_per_formula_unit": 0.0, "dimensions_of_bonding": 3, "is_polar": false, "nearest_neighbours_Å": {"Ru–O": 1.87, "Ba–O": 2.54, "Ba–Cl": 3.14}, "neighbours": {"Ba1": "12 O (6 at 2.92 and 6 at 2.93 Å) [BaO₁₂ anticuboctahedron]", "Ba2": "3 O at 2.54 Å and 4 Cl (1 at 3.23 and 3 at 3.49 Å)", "Ba3": "9 O (3 at 2.71 and 6 at 2.94 Å) and 1 Cl at 3.14 Å", "Ru": "6 O (3 at 1.87 and 3 at 2.07 Å) [RuO₆ octahedron, uneven bonds, angles 79 to 97°]", "O1": "2 Ru at 2.07 Å (85° apart) and 4 Ba (2 at 2.71 and 2 at 2.92 Å)", "O2": "1 Ru at 1.87 Å and 4 Ba (1 at 2.54, 1 at 2.93 and 2 at 2.94 Å)", "Cl": "5 Ba (1 at 3.14, 1 at 3.23 and 3 at 3.49 Å)"}, "shortest_distances_of_other_pairs_Å": {"Ru–Ru": 2.81, "Ba–Ru": 3.42, "Ba–Ba": 3.91}, "lowest_mixture_of_other_formulas": [{"formula": "Ba7Ru4O15Cl2", "space_group": "R-3m", "share_of_atoms": 0.479, "formation_energy_eV_per_atom": -2.283, "structure_is_from": "the Materials Project"}, {"formula": "Ba5Ru2O9(O2)", "space_group": "C2/c", "share_of_atoms": 0.308, "formation_energy_eV_per_atom": -2.271, "structure_is_from": "the Materials Project"}, {"formula": "Ba4OCl6", "space_group": "P6_3mc", "share_of_atoms": 0.141, "formation_energy_eV_per_atom": -2.983, "structure_is_from": "the Materials Project"}, {"formula": "Ba5Ru2O10", "space_group": "C222_1", "share_of_atoms": 0.073, "formation_energy_eV_per_atom": -2.357, "structure_is_by_analogy": true}], "energy_above_that_mixture_meV_per_atom": -28}, "measured": ["Measured at an unlisted temperature: a = 5.851 Å and c = 25.009 Å (Journal of Solid State Chemistry 177, 806, 2004; COD 1533561). The relaxed volume is 0.3% smaller. In the measured cell, the relaxed fractional coordinates put every atom within 0.14 Å of its measured place. One Ba atom's 3 nearest O in the measured crystal lie at a mean of 2.63 Å, and in the relaxed one the same atoms lie at a mean of 2.54 Å. One Ba atom's nearest Cl in the measured crystal lies at 3.03 Å, and in the relaxed one those two lie 3.14 Å apart. Either the calculation or the measurement may be at fault, since published coordinates are often much less sure than the cell.", "Measured: volume 20.60 Å³/atom (diffraction)."], "structure": {"cell": {"a": 5.833, "c": 25.083}, "sites": [["Ba", "2c", "1/3", "2/3", 0.25], ["Ba", "4f", "1/3", "2/3", 0.0828], ["Ba", "4f", "1/3", "2/3", 0.6709], ["Ru", "4e", 0, 0, 0.1941], ["O", "6h", 0.8491, 0.6982, 0.25], ["O", "12k", 0.1599, 0.3198, 0.1562], ["Cl", "4f", "1/3", "2/3", 0.5458]], "relaxed_in": "r²SCAN", "before_relaxation": {"source": "a measured one from the Crystallography Open Database", "space_group": "P6_3/mmc", "cell": {"a": 5.851, "c": 25.009}, "sites": [["Ba", "2c", "1/3", "2/3", 0.25], ["Ba", "4f", "1/3", "2/3", 0.0775], ["Ba", "4f", "1/3", "2/3", 0.6696], ["Ru", "4e", 0, 0, 0.1936], ["O", "6h", 0.85, 0.7, 0.25], ["O", "12k", 0.16, 0.32, 0.1559], ["Cl", "4f", "1/3", "2/3", 0.5483]]}}, "notes_on_the_results": {"notes": ["DFT reaches this structure both by itself and after a learned potential has taken the relaxation's first steps. No distortion of lower symmetry was looked for, except any that an order of spins or orbitals brings, so the crystal may be unstable against one.", "Through its 12 O, Ba1 shares faces with 8 Ba and 6 Ru, and corners with 6 Ba. Through its 3 O and 4 Cl, Ba2 shares faces with 4 Ba, edges with 3 Ba, and corners with 7 Ba and 3 Ru. Through its 9 O and 1 Cl, Ba3 shares faces with 7 Ba and 3 Ru, and corners with 7 Ba and 3 Ru. Through its 6 O, Ru shares faces with 6 Ba and 1 Ru, and corners with 6 Ba.", "The Ba₅Ru₂O₁₀ in the mixture lies 10 meV per atom below a measured form, which is in space group P6_3/mmc (COD 4030644).", "Another structure of this formula, a measured one (COD 2002443) in space group Pnma, lies 1 meV per atom below the crystal, which counts as a tie, and its volume is about 11% smaller.", "The relaxed crystal is itself among the listed phases, one from the Materials Project, and the Materials Project or the COD lists a sample in its space group.", "Without a U, the gap in r²SCAN of a compound with moments on an open d shell can be several times too narrow."]}, "run_times": {"relaxation_and_ground_state": ["The learned potential PET-MAD, first guess at the structure, which DFT may not use (36 atoms): 14 s on 4 vCPUs (Intel Xeon).", "r²SCAN single point, 9 runs (36 atoms): from 9 s (16 k-points, light settings) to 33 s (16 k-points, spin-polarised, light settings) on 4 vCPUs (AMD EPYC), summing to 3.9 min.", "r²SCAN single point, 24 runs (spin-polarised): from 17 s (36 atoms, 50 k-points, light settings) to 70 s (72 atoms, 30 k-points) on 16 vCPUs (AMD EPYC), summing to 16 min.", "r²SCAN relaxation, 6 runs (spin-polarised): from 19 s (36 atoms, 16 k-points, 4 steps) to 84 s (72 atoms, 8 k-points, 8 steps) on 16 vCPUs (AMD EPYC), summing to 4.9 min.", "r²SCAN single point with band energies, 3 runs (72 atoms, 30 k-points, spin-polarised): from 86 s (bands at 7 k-points) to 2.5 min (bands at 35 k-points) on 16 vCPUs (AMD EPYC), summing to 5.8 min.", "Together these used 7.4 vCPU-hours."]}}